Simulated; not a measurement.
{"formula": "IrPd3Pt12", "space_group": "P4/mmm", "property": "relaxed structure and formation energy", "method": {"name": "r²SCAN", "program": "dft", "known_error": "On alloys and other crystals with few anions or none in our tests, it missed measured formation enthalpies by 0.05 eV per atom and volumes by 1.5% on average. Its competing phases and elements may have used any of our builds. Put on one zero, their energies agreed within 0.13 meV per atom in nine of ten, but about one magnetic run in fifty ended in another state."}, "notes": ["A learned potential took the relaxation's first steps, and DFT finished it. No distortion of lower symmetry was looked for, except any that an order of spins or orbitals brings, so the crystal may be unstable against one.", "The values with spin–orbit coupling rest on a further run, with no atom moved. All the others leave it out.", "The hull is built from a list of measured and predicted phases of these elements, in the same method. Most of those were relaxed by a learned potential and then loosely by DFT, which in a few left the potential's cell as it was.", "In our tests the cohesive energies of 22 transition metals missed by 0.4 eV per atom on average, and a compound carries its elements' errors in proportion.", "The states at the Fermi level are averaged over about 0.1 eV.", "A label such as Pd1 counts that element's sites, in the structure's order.", "The formation energy is relative to fcc Ir, fcc Pd (ferromagnetic in r²SCAN, unlike the real metal; the moments lower that metal by about 10 meV per Pd atom) and fcc Pt.", "Our list of phases has no other structure of this formula, so none was compared."], "values": {"formation_energy_eV_per_atom": -0.001, "energy_above_hull_meV_per_atom": 21, "cohesive_energy_eV_per_atom": 5.48, "band_gap_eV": 0.0, "states_at_fermi_level_per_eV_per_atom": 1.81, "unenhanced_sommerfeld_coefficient_mJ_per_K2_per_mol_of_atoms": 4.27, "density_g_per_cm3": 19.58, "volume_Å3_per_atom": 15.12, "magnetic_order": "none", "formation_energy_with_spin_orbit_eV_per_atom": -0.003, "band_gap_with_spin_orbit_eV": 0.0, "states_at_fermi_level_with_spin_orbit_per_eV_per_atom": 1.72, "dimensions_of_bonding": 3, "is_polar": false, "nearest_neighbours_Å": {"Ir–Pt": 2.75, "Pt–Pt": 2.75, "Pd–Pt": 2.77}, "neighbours": {"Ir": "12 Pt (8 at 2.75 and 4 at 2.78 Å) [cuboctahedron]", "Pd1 and Pd2": "12 Pt at 2.77 to 2.80 Å [cuboctahedron]", "Pt1": "8 Pt at 2.75 Å and 4 Ir at 2.78 Å [cuboctahedron]", "Pt2, Pt3 and Pt5": "4 Pd at 2.78 to 2.80 Å and 8 Pt at 2.77 to 2.80 Å [cuboctahedron]", "Pt4": "2 Ir at 2.75 Å, 8 Pt (2 at 2.75, 4 at 2.78 and 2 at 2.80 Å) and 2 Pd at 2.77 Å [cuboctahedron]"}, "shortest_distances_of_other_pairs_Å": {"Ir–Pd": 3.89, "Ir–Ir": 3.93, "Pd–Pd": 3.93}, "lowest_mixture_of_other_formulas": [{"formula": "PdPt3", "space_group": "Cmmm", "share_of_atoms": 0.75, "formation_energy_eV_per_atom": -0.03, "structure_is_from": "Alexandria"}, {"formula": "Pt", "share_of_atoms": 0.188}, {"formula": "Ir", "share_of_atoms": 0.062}], "energy_above_that_mixture_meV_per_atom": 21}, "structure": {"cell": {"a": 3.926, "c": 15.697}, "sites": [["Ir", "1a", 0, 0, 0], ["Pd", "1b", 0, 0, 0.5], ["Pd", "2g", 0, 0, 0.2476], ["Pt", "1c", 0.5, 0.5, 0], ["Pt", "1d", 0.5, 0.5, 0.5], ["Pt", "2h", 0.5, 0.5, 0.2501], ["Pt", "4i", 0, 0.5, 0.1231], ["Pt", "4i", 0, 0.5, 0.3745]], "relaxed_in": "r²SCAN", "before_relaxation": {"source": "a calculated one from the Alexandria database", "space_group": "P4/mmm", "cell": {"a": 3.956, "c": 15.855}, "sites": [["Ir", "1a", 0, 0, 0], ["Pd", "1b", 0, 0, 0.5], ["Pd", "2g", 0, 0, 0.2476], ["Pt", "1c", 0.5, 0.5, 0], ["Pt", "1d", 0.5, 0.5, 0.5], ["Pt", "2h", 0.5, 0.5, 0.2501], ["Pt", "4i", 0, 0.5, 0.1229], ["Pt", "4i", 0, 0.5, 0.3745]]}}, "notes_on_the_results": {"notes": ["No lower state came from starting with parallel or opposed spins. The first, coarse run had moments, which died in the relaxation."]}, "run_times": {"relaxation_and_ground_state": ["The learned potential PET-MAD, first guess at the structure, which DFT may not use (16 atoms): 10 s on 4 vCPUs (AMD EPYC).", "r²SCAN single point, 12 runs (16 atoms): from 17 s (32 k-points, spin-polarised) to 91 s (196 k-points, spin-polarised, light settings) on 4 vCPUs (Intel Xeon), summing to 14 min.", "r²SCAN single point, 2 runs (16 atoms): 17 s (864 k-points) and 50 s (196 k-points, spin-polarised, light settings) on 16 vCPUs.", "r²SCAN relaxation, 3 runs (16 atoms): from 26 s (196 k-points, spin-polarised, 6 steps) to 63 s (864 k-points, 4 steps) on 16 vCPUs, summing to 2.4 min.", "r²SCAN single point with band energies (16 atoms, 196 k-points, bands at 111 k-points): 19 s on 16 vCPUs (Intel Xeon).", "r²SCAN single point with density of states (16 atoms, 98 k-points, 784-point k-mesh for the density of states): 10 s on 16 vCPUs (AMD EPYC).", "r²SCAN+SOC single point with density of states (16 atoms, 98 k-points, 784-point k-mesh for the density of states): 48 s on 16 vCPUs (AMD EPYC).", "Together these used 2.2 vCPU-hours."]}}